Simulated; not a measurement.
{"material": "PtSi on InP(110)", "family": "semiconductors under one contact", "design": {"semiconductor": "InP", "face": "(110)", "contact": "PtSi"}, "name": "PtSi on InP(110)", "semiconductor": "InP", "semiconductor_face": "(110)", "contact": "PtSi", "contact_structure": "MnP type", "contact_space_group": "Pnma", "spin": "none, so any magnetic order is left out", "terminating_element": null, "segregated_element": null, "method": "Periodic cells of alternating semiconductor and contact, each with two interfaces and its own orientation of the contact, which takes the strain. The learned potential PET-MAD chose each cell's endings and arrangement. Our DFT code then relaxed all but the semiconductor's middle in r²SCAN (PAW, 480 eV). A barrier joins r²SCAN's Fermi level to the bulk's HSE06 band edges through the electrostatic potential in that middle, with spin–orbit coupling in the valence edge. It and the interface energy are means of the cell's two interfaces. The interface energy is against the bulk semiconductor and the strained contact, whose strain energy is the learned potential's, at the chemical potentials given, which are in the middle of any range that is left free, and against the pure element for any added atoms. That with no reservoir has each cell at the potentials that favour it least, of those that the two crystals allow. A relaxation has settled once its forces are under 0.12 eV/Å and the next step promises under 0.03 eV, or once they are under 0.35 eV/Å and two steps have gained under 0.03 eV.", "check_against_measurements": {"summary": "The calculated electron barriers were compared with 84 published values, for cleanly laid metals and a few silicides on 16 semiconductors, and their difference between two semiconductors under one contact was 0.42 eV off (root mean square), or 0.38 eV without two partly finished cases. Diamond, SiC, GaN and ZnO were then set aside, as their barriers had been 0.6 to 1.2 eV off in separate checks of changing the contact, and on the other eleven it was 0.30 eV off, against 0.58 eV for predicting none, with barriers that were 0.16 eV too low on average, and nearly 0.4 eV on ZnS, ZnTe and CdTe. The difference between two contacts on one III–V crystal was worse than predicting none, and so was that between two nitrides or other such compounds on Si or Ge. On Ge, counting a later comparison, six of the seven contacts that were calculated under 0.35 eV measure 0.49 to 0.60. The ordered alloys, InAs, GaSb, AlSb, AlP, BP, BAs, BeTe, CdSe, the polar faces of CdS, compound contacts on any of these but Si and Ge, hole barriers, interface energies and the effect of changing the face are unchecked.", "properties": {"electron barrier": {"bar": "missed, with an error in a change of 0.42 eV, against a bar of 0.40 and 1.50 for predicting no change, once two partly finished cases are counted", "least_change_taken_as_resolved": "0.45 eV"}}, "failed": {"a barrier's change between two contacts on one III–V crystal": "an error in a change of 0.22 eV, against a bar of 0.40 and 0.17 for predicting no change", "a barrier's change between two nitrides or other such compounds on Si or Ge": "an error in a change of 0.36 eV, against a bar of 0.40 and 0.26 for predicting no change"}}, "notes": ["every interface is clean and at 0 K; the search lets the outer 3 to 4 Å of each crystal mix, which for a reactive metal can take up most or all of the contact, as that may be only 11 Å thick", "the search is short and can miss the lowest arrangement, and the barriers have no image lowering or band bending", "the k-mesh is shifted to leave out the zone's centre, so states at a band's very edge aren't sampled; a negative barrier means that the Fermi level lies in the band, and its size is rough", "VASP supplied the band edges' small steps from the k-mesh to the true extrema, and the spin–orbit shift"], "caution": "Some of these results are doubtful; see the notes after them.", "electron_barrier_eV": 0.35, "hole_barrier_eV": 0.99, "hse06_band_gap_eV": 1.34, "interface_energy_J_per_m2": 0.79, "interface_energy_with_no_reservoir_J_per_m2": 1.12, "values_are": "means over the cells", "cells_without_a_result": 0, "barrier_standard_error_eV": 0.07, "barrier_standard_error_is": "from the difference between a cell's two interfaces", "chemical_potentials_against_the_elements_eV": {"In": -0.38, "P": -0.38, "Pt": -0.69, "Si": -0.69}, "cells": [{"contact_face": "(010)", "contact_strains_percent": [-0.7, -0.9], "area_angstrom2": 98.6, "formula": "In48P48Pt54Si49", "electron_barrier_eV": 0.31, "hole_barrier_eV": 1.03, "interface_energy_J_per_m2": 0.81, "rough_electron_barriers_at_the_semiconductors_upper_and_lower_faces_from_the_field_in_its_middle_eV": [0.59, 0.03], "k_mesh": [4, 2, 1], "largest_force_eV_per_angstrom": 0.047, "relaxation_settled": true, "thickest_mixed_layer_angstrom": 0.0, "contact_atoms": 103, "contact_atoms_over_3.6_angstrom_from_the_semiconductors": 77, "structure_from_the_learned_potential": {"lattice_angstrom": [[0.0, 5.904, 0.0], [-16.698, 0.0, 0.0], [4.717, 2.24, 41.093]], "species": ["Pt", "Pt", "Pt", "Si", "Si", "Si", "Si", "Si", "Si", "Pt", "Pt", "Pt", "Pt", "Pt", "Pt", "Pt", "Pt", "Pt", "Si", "Si", "Si", "Si", "Si", "P", "In", "P", "P", "In", "In", "P", "In", "In", "P", "In", "P", "In", "In", "P", "P", "P", "P", "P", "P", "In", "In", "In", "In", "In", "In", "In", "In", "P", "P", "P", "P", "In", "In", "In", "In", "P", "P", "P", "P", "In", "In", "In", "In", "P", "P", "P", "P", "In", "In", "In", "In", "P", "P", "P", "P", "In", "In", "In", "In", "P", "P", "P", "P", "In", "In", "In", "In", "P", "P", "P", "P", "P", "In", "In", "P", "In", "P", "P", "In", "P", "P", "In", "In", "In", "P", "In", "P", "P", "In", "In", "P", "In", "P", "In", "P", "Si", "Pt", "Si", "Pt", "Pt", "Pt", "Pt", "Pt", "Si", "Si", "Si", "Si", "Si", "Pt", "Si", "Pt", "Pt", "Pt", "Pt", "Pt", "Si", "Si", "Si", "Pt", "Pt", "Pt", "Pt", "Pt", "Pt", "Si", "Si", "Si", "Pt", "Pt", "Pt", "Si", "Si", "Si", "Si", "Si", "Si", "Pt", "Pt", "Pt", "Si", "Si", "Si", "Pt", "Pt", "Pt", "Pt", "Pt", "Pt", "Si", "Si", "Si", "Pt", "Pt", "Pt", "Si", "Si", "Si", "Si", "Si", "Si", "Pt", "Pt", "Pt", "Si", "Si", "Si", "Pt", "Pt", "Pt", "Pt", "Pt", "Pt", "Si", "Si", "Si"], "cartesian_positions_angstrom": [[-6.957, 2.003, -15.443], [-15.345, 1.331, -15.461], [-9.774, 1.366, -15.383], [-14.331, 3.567, -15.408], [-0.462, 5.604, -15.39], [-11.502, 5.604, -15.295], [-3.172, 3.583, -15.279], [-8.788, 3.574, -15.29], [-6.105, 5.655, -15.256], [-1.416, 1.941, -15.222], [-4.246, 1.384, -15.107], [-12.563, 1.915, -15.039], [-15.48, 4.865, -13.83], [-4.379, 4.845, -13.686], [-7.192, 4.309, -13.697], [-12.711, 4.338, -13.648], [-9.922, 4.825, -13.628], [-1.502, 4.34, -13.645], [-2.545, 0.62, -13.503], [-16.311, 2.675, -13.537], [-10.813, 2.658, -13.477], [-13.808, 0.64, -13.45], [-5.467, 2.71, -13.429], [-15.116, 1.616, -11.809], [-8.143, 0.044, -11.781], [-10.297, 1.578, -11.53], [-6.124, 1.654, -11.494], [-0.206, 5.62, -11.507], [-11.935, 5.58, -11.468], [-2.206, 1.324, -11.362], [-4.33, 5.768, -11.182], [-14.607, 2.916, -9.548], [-8.335, 4.586, -9.488], [-10.34, 3.006, -9.382], [-12.505, 4.379, -9.346], [-2.105, 2.963, -9.374], [-6.344, 3.013, -9.355], [0.015, 4.364, -9.346], [-4.211, 4.345, -9.165], [-14.595, 1.493, -7.389], [-10.42, 1.484, -7.329], [-6.296, 1.486, -7.31], [-2.063, 1.459, -7.311], [-8.35, 5.895, -7.299], [-12.518, 0.02, -7.286], [-16.67, 5.903, -7.291], [-4.185, 0.066, -7.222], [-10.436, 2.952, -5.218], [-6.262, 2.952, -5.218], [-2.087, 2.952, -5.218], [-14.611, 2.952, -5.218], [-12.524, 4.428, -5.218], [-8.349, 4.428, -5.218], [-4.174, 4.428, -5.218], [0.0, 4.428, -5.218], [-8.349, 0.0, -3.131], [-4.174, 0.0, -3.131], [0.0, 0.0, -3.131], [-12.524, 0.0, -3.131], [-10.436, 1.476, -3.131], [-6.262, 1.476, -3.131], [-2.087, 1.476, -3.131], [-14.611, 1.476, -3.131], [-6.262, 2.952, -1.044], [-2.087, 2.952, -1.044], [-14.611, 2.952, -1.044], [-10.436, 2.952, -1.044], [-8.349, 4.428, -1.044], [-4.174, 4.428, -1.044], [0.0, 4.428, -1.044], [-12.524, 4.428, -1.044], [-4.174, 0.0, 1.044], [0.0, 0.0, 1.044], [-12.524, 0.0, 1.044], [-8.349, 0.0, 1.044], [-6.262, 1.476, 1.044], [-2.087, 1.476, 1.044], [-14.611, 1.476, 1.044], [-10.436, 1.476, 1.044], [-2.087, 2.952, 3.131], [-14.611, 2.952, 3.131], [-10.436, 2.952, 3.131], [-6.262, 2.952, 3.131], [-4.174, 4.428, 3.131], [0.0, 4.428, 3.131], [-12.524, 4.428, 3.131], [-8.349, 4.428, 3.131], [0.0, 0.0, 5.218], [-12.524, 0.0, 5.218], [-8.349, 0.0, 5.218], [-4.174, 0.0, 5.218], [-2.087, 1.476, 5.218], [-14.611, 1.476, 5.218], [-10.436, 1.476, 5.218], [-6.262, 1.476, 5.218], [-16.657, 4.386, 7.255], [-2.076, 2.984, 7.267], [-6.315, 3.001, 7.27], [-8.412, 4.434, 7.292], [-14.562, 2.934, 7.322], [-4.194, 4.419, 7.335], [-12.497, 4.441, 7.333], [-10.464, 2.894, 7.386], [-2.053, 1.332, 9.182], [-6.33, 1.504, 9.292], [-16.614, 5.821, 9.356], [-4.242, 0.046, 9.394], [-8.422, 0.016, 9.376], [-14.575, 1.456, 9.392], [-12.473, 5.916, 9.455], [-10.444, 1.604, 9.621], [-16.595, 4.044, 11.297], [-1.898, 2.468, 11.392], [-6.79, 2.569, 11.573], [-8.221, 4.69, 11.611], [-14.329, 2.703, 11.671], [-12.623, 4.69, 11.718], [-10.398, 3.347, 11.842], [-4.167, 5.479, 11.959], [-3.813, 3.429, 12.929], [-13.485, 0.522, 13.116], [-0.424, 5.048, 13.2], [-7.829, 0.498, 13.224], [-2.323, 0.533, 13.233], [-5.044, 1.361, 13.26], [-10.754, 1.029, 13.195], [-16.248, 1.34, 13.298], [-12.403, 1.927, 14.664], [-6.94, 1.978, 14.8], [-15.07, 5.886, 14.816], [-9.55, 5.793, 14.796], [-1.277, 1.96, 14.879], [-2.287, 4.174, 14.896], [-4.164, 5.818, 14.968], [-16.19, 3.7, 15.017], [-5.03, 3.538, 15.062], [-10.533, 3.554, 14.916], [-13.323, 4.145, 14.955], [-7.776, 4.187, 15.122], [-11.634, 4.834, 16.573], [-0.484, 4.939, 16.765], [-6.088, 4.883, 16.741], [-13.391, 0.642, 16.647], [-2.29, 0.608, 16.706], [-7.869, 0.653, 16.76], [-16.175, 1.318, 16.689], [-5.088, 1.25, 16.822], [-10.64, 1.185, 16.632], [-14.367, 2.929, 16.649], [-3.273, 2.889, 16.713], [-8.896, 2.898, 16.699], [-10.663, 3.542, 18.404], [-16.209, 3.576, 18.557], [-5.099, 3.554, 18.56], [-15.205, 5.892, 18.507], [-4.092, 5.837, 18.56], [-9.67, 5.837, 18.468], [-12.446, 1.925, 18.47], [-1.287, 1.936, 18.505], [-6.895, 1.928, 18.56], [-13.433, 4.242, 18.509], [-2.301, 4.231, 18.506], [-7.887, 4.228, 18.582], [-11.631, 4.885, 20.247], [-0.464, 4.887, 20.364], [-6.057, 4.881, 20.357], [-13.409, 0.615, 20.305], [-2.259, 0.606, 20.297], [-7.84, 0.591, 20.409], [-16.184, 1.294, 20.386], [-5.05, 1.277, 20.363], [-10.627, 1.272, 20.231], [-14.401, 2.916, 20.33], [-3.254, 2.899, 20.331], [-8.83, 2.894, 20.369], [-10.669, 3.552, 21.994], [-16.218, 3.568, 22.23], [-5.08, 3.545, 22.143], [-15.239, 5.884, 22.211], [-4.085, 5.857, 22.162], [-9.663, 5.84, 22.083], [-12.454, 1.932, 22.122], [-1.288, 1.945, 22.134], [-6.874, 1.918, 22.195], [-13.45, 4.241, 22.154], [-2.296, 4.246, 22.117], [-7.875, 4.222, 22.246], [-11.609, 4.883, 23.861], [-0.488, 4.886, 24.03], [-6.034, 4.878, 23.945], [-13.409, 0.586, 23.948], [-2.268, 0.649, 23.894], [-7.817, 0.571, 24.066], [-16.195, 1.295, 24.108], [-5.049, 1.275, 23.977], [-10.604, 1.293, 23.835], [-14.41, 2.926, 23.997], [-3.273, 2.921, 23.963], [-8.786, 2.9, 24.046]]}, "structure_relaxed_in_r2scan": {"lattice_angstrom": [[0.0, 5.904, 0.0], [-16.698, 0.0, 0.0], [4.723, 2.266, 41.091]], "species": ["Pt", "Pt", "Pt", "Si", "Si", "Si", "Si", "Si", "Si", "Pt", "Pt", "Pt", "Pt", "Pt", "Pt", "Pt", "Pt", "Pt", "Si", "Si", "Si", "Si", "Si", "P", "In", "P", "P", "In", "In", "P", "In", "In", "P", "In", "P", "In", "In", "P", "P", "P", "P", "P", "P", "In", "In", "In", "In", "In", "In", "In", "In", "P", "P", "P", "P", "In", "In", "In", "In", "P", "P", "P", "P", "In", "In", "In", "In", "P", "P", "P", "P", "In", "In", "In", "In", "P", "P", "P", "P", "In", "In", "In", "In", "P", "P", "P", "P", "In", "In", "In", "In", "P", "P", "P", "P", "P", "In", "In", "P", "In", "P", "P", "In", "P", "P", "In", "In", "In", "P", "In", "P", "P", "In", "In", "P", "In", "P", "In", "P", "Si", "Pt", "Si", "Pt", "Pt", "Pt", "Pt", "Pt", "Si", "Si", "Si", "Si", "Si", "Pt", "Si", "Pt", "Pt", "Pt", "Pt", "Pt", "Si", "Si", "Si", "Pt", "Pt", "Pt", "Pt", "Pt", "Pt", "Si", "Si", "Si", "Pt", "Pt", "Pt", "Si", "Si", "Si", "Si", "Si", "Si", "Pt", "Pt", "Pt", "Si", "Si", "Si", "Pt", "Pt", "Pt", "Pt", "Pt", "Pt", "Si", "Si", "Si", "Pt", "Pt", "Pt", "Si", "Si", "Si", "Si", "Si", "Si", "Pt", "Pt", "Pt", "Si", "Si", "Si", "Pt", "Pt", "Pt", "Pt", "Pt", "Pt", "Si", "Si", "Si"], "cartesian_positions_angstrom": [[-6.964, 1.968, -15.402], [-15.374, 1.302, -15.463], [-9.784, 1.341, -15.375], [-14.348, 3.54, -15.418], [-0.472, 5.572, -15.405], [-11.54, 5.604, -15.283], [-3.182, 3.564, -15.254], [-8.786, 3.542, -15.327], [-6.092, 5.63, -15.268], [-1.444, 1.912, -15.203], [-4.245, 1.373, -15.102], [-12.564, 1.929, -15.033], [-15.46, 4.86, -13.852], [-4.382, 4.833, -13.666], [-7.202, 4.299, -13.712], [-12.71, 4.345, -13.618], [-9.914, 4.829, -13.678], [-1.494, 4.326, -13.654], [-2.552, 0.59, -13.475], [-16.31, 2.681, -13.569], [-10.791, 2.661, -13.495], [-13.834, 0.658, -13.455], [-5.472, 2.699, -13.433], [-15.147, 1.641, -11.834], [-8.131, 0.06, -11.825], [-10.283, 1.613, -11.541], [-6.124, 1.669, -11.487], [-0.186, 5.605, -11.515], [-11.876, 5.584, -11.47], [-2.222, 1.256, -11.326], [-4.354, 5.761, -11.157], [-14.609, 2.902, -9.56], [-8.331, 4.61, -9.503], [-10.328, 3.019, -9.368], [-12.503, 4.383, -9.366], [-2.099, 2.96, -9.405], [-6.365, 3.012, -9.341], [0.02, 4.361, -9.344], [-4.219, 4.322, -9.158], [-14.596, 1.496, -7.382], [-10.417, 1.49, -7.324], [-6.296, 1.48, -7.302], [-2.063, 1.474, -7.316], [-8.351, 5.89, -7.301], [-12.518, 0.02, -7.296], [-16.674, 5.905, -7.298], [-4.174, 0.062, -7.234], [-10.436, 2.952, -5.218], [-6.262, 2.952, -5.218], [-2.087, 2.952, -5.218], [-14.611, 2.952, -5.218], [-12.524, 4.428, -5.218], [-8.349, 4.428, -5.218], [-4.174, 4.428, -5.218], [0.0, 4.428, -5.218], [-8.349, 0.0, -3.131], [-4.174, 0.0, -3.131], [0.0, 0.0, -3.131], [-12.524, 0.0, -3.131], [-10.436, 1.476, -3.131], [-6.262, 1.476, -3.131], [-2.087, 1.476, -3.131], [-14.611, 1.476, -3.131], [-6.262, 2.952, -1.044], [-2.087, 2.952, -1.044], [-14.611, 2.952, -1.044], [-10.436, 2.952, -1.044], [-8.349, 4.428, -1.044], [-4.174, 4.428, -1.044], [0.0, 4.428, -1.044], [-12.524, 4.428, -1.044], [-4.174, 0.0, 1.044], [0.0, 0.0, 1.044], [-12.524, 0.0, 1.044], [-8.349, 0.0, 1.044], [-6.262, 1.476, 1.044], [-2.087, 1.476, 1.044], [-14.611, 1.476, 1.044], [-10.436, 1.476, 1.044], [-2.087, 2.952, 3.131], [-14.611, 2.952, 3.131], [-10.436, 2.952, 3.131], [-6.262, 2.952, 3.131], [-4.174, 4.428, 3.131], [0.0, 4.428, 3.131], [-12.524, 4.428, 3.131], [-8.349, 4.428, 3.131], [0.0, 0.0, 5.218], [-12.524, 0.0, 5.218], [-8.349, 0.0, 5.218], [-4.174, 0.0, 5.218], [-2.087, 1.476, 5.218], [-14.611, 1.476, 5.218], [-10.436, 1.476, 5.218], [-6.262, 1.476, 5.218], [-16.662, 4.388, 7.257], [-2.074, 2.976, 7.278], [-6.314, 3.004, 7.268], [-8.413, 4.438, 7.294], [-14.567, 2.939, 7.317], [-4.19, 4.418, 7.337], [-12.501, 4.445, 7.332], [-10.463, 2.903, 7.369], [-2.048, 1.334, 9.208], [-6.344, 1.486, 9.272], [-16.616, 5.813, 9.364], [-4.244, 0.056, 9.388], [-8.436, 0.008, 9.385], [-14.585, 1.456, 9.38], [-12.476, 5.924, 9.451], [-10.447, 1.614, 9.589], [-16.576, 4.036, 11.316], [-1.902, 2.448, 11.443], [-6.772, 2.516, 11.574], [-8.231, 4.636, 11.605], [-14.328, 2.681, 11.673], [-12.608, 4.685, 11.712], [-10.398, 3.273, 11.803], [-4.134, 5.55, 11.967], [-3.871, 3.475, 12.89], [-13.52, 0.494, 13.106], [-0.379, 5.041, 13.212], [-7.868, 0.452, 13.209], [-2.287, 0.5, 13.273], [-5.028, 1.372, 13.304], [-10.79, 1.033, 13.265], [-16.244, 1.333, 13.35], [-12.47, 1.955, 14.646], [-6.99, 1.986, 14.74], [-15.065, 5.86, 14.858], [-9.557, 5.767, 14.83], [-1.286, 1.962, 14.916], [-2.289, 4.135, 14.94], [-4.145, 5.815, 14.983], [-16.184, 3.686, 15.034], [-5.042, 3.554, 15.054], [-10.528, 3.508, 14.92], [-13.306, 4.162, 14.962], [-7.778, 4.183, 15.103], [-11.606, 4.829, 16.569], [-0.506, 4.919, 16.769], [-6.098, 4.888, 16.735], [-13.349, 0.653, 16.597], [-2.296, 0.598, 16.698], [-7.843, 0.657, 16.728], [-16.163, 1.297, 16.7], [-5.073, 1.244, 16.836], [-10.594, 1.169, 16.697], [-14.368, 2.919, 16.635], [-3.289, 2.89, 16.734], [-8.878, 2.89, 16.698], [-10.666, 3.542, 18.424], [-16.229, 3.569, 18.558], [-5.111, 3.562, 18.554], [-15.202, 5.893, 18.51], [-4.083, 5.849, 18.57], [-9.649, 5.838, 18.501], [-12.434, 1.918, 18.435], [-1.278, 1.911, 18.499], [-6.886, 1.917, 18.544], [-13.446, 4.236, 18.484], [-2.322, 4.215, 18.53], [-7.891, 4.222, 18.58], [-11.639, 4.882, 20.234], [-0.466, 4.871, 20.367], [-6.071, 4.869, 20.354], [-13.4, 0.633, 20.261], [-2.249, 0.615, 20.317], [-7.834, 0.599, 20.4], [-16.174, 1.277, 20.41], [-5.044, 1.263, 20.371], [-10.619, 1.266, 20.267], [-14.418, 2.931, 20.306], [-3.277, 2.906, 20.342], [-8.834, 2.907, 20.374], [-10.672, 3.577, 21.997], [-16.22, 3.595, 22.249], [-5.093, 3.564, 22.156], [-15.229, 5.905, 22.234], [-4.067, 5.864, 22.161], [-9.644, 5.852, 22.089], [-12.435, 1.926, 22.1], [-1.263, 1.947, 22.134], [-6.866, 1.909, 22.197], [-13.457, 4.223, 22.137], [-2.301, 4.229, 22.112], [-7.88, 4.211, 22.259], [-11.628, 4.882, 23.858], [-0.492, 4.89, 24.055], [-6.044, 4.878, 23.965], [-13.406, 0.61, 23.902], [-2.247, 0.657, 23.878], [-7.797, 0.603, 24.08], [-16.186, 1.305, 24.149], [-5.022, 1.268, 23.964], [-10.594, 1.282, 23.826], [-14.413, 2.945, 24.009], [-3.266, 2.933, 23.977], [-8.806, 2.92, 24.075]]}}, {"contact_face": "(110)", "contact_strains_percent": [-0.7, -6.2], "area_angstrom2": 73.9, "formula": "In42P42Pt36Si31", "electron_barrier_eV": 0.3, "hole_barrier_eV": 1.04, "interface_energy_J_per_m2": 0.57, "k_mesh": [4, 2, 1], "largest_force_eV_per_angstrom": 0.089, "relaxation_settled": true, "thickest_mixed_layer_angstrom": 0.0, "contact_atoms": 67, "contact_atoms_over_3.6_angstrom_from_the_semiconductors": 40, "structure_from_the_learned_potential": {"lattice_angstrom": [[0.0, 5.904, 0.0], [-12.523, 0.0, 0.0], [5.054, -0.14, 42.83]], "species": ["Pt", "Pt", "Pt", "Pt", "Si", "Si", "Si", "Si", "Pt", "Pt", "Pt", "Pt", "Si", "Si", "Si", "Pt", "Pt", "Pt", "Pt", "P", "P", "In", "P", "In", "In", "In", "In", "P", "P", "In", "P", "P", "P", "In", "In", "In", "P", "In", "P", "P", "In", "P", "In", "In", "In", "In", "P", "P", "P", "In", "In", "In", "P", "P", "P", "In", "In", "In", "P", "P", "P", "In", "In", "In", "P", "P", "P", "In", "In", "In", "P", "P", "P", "In", "In", "In", "P", "P", "P", "In", "P", "P", "In", "In", "P", "P", "In", "In", "In", "P", "P", "In", "P", "P", "P", "In", "In", "In", "In", "P", "In", "P", "P", "Pt", "Pt", "Pt", "Pt", "Si", "Si", "Si", "Si", "Pt", "Pt", "Pt", "Pt", "Si", "Si", "Si", "Si", "Pt", "Pt", "Pt", "Pt", "Si", "Si", "Si", "Si", "Pt", "Pt", "Pt", "Pt", "Si", "Si", "Si", "Si", "Pt", "Pt", "Pt", "Pt", "Si", "Si", "Si", "Si", "Pt", "Pt", "Pt", "Pt", "Si", "Si", "Si", "Si"], "cartesian_positions_angstrom": [[-9.516, 0.353, -18.176], [-0.118, 3.412, -18.214], [-3.214, 0.349, -18.108], [-6.381, 3.381, -18.094], [-4.004, 3.964, -17.507], [-10.354, 4.046, -17.484], [-1.542, 4.926, -16.995], [-7.901, 4.961, -16.926], [-5.535, 5.644, -16.63], [-11.814, 5.806, -16.671], [-8.663, 2.735, -16.573], [-2.227, 2.626, -16.568], [-6.277, 2.008, -16.046], [-12.344, 2.13, -15.973], [-3.833, 1.096, -15.532], [-7.846, 0.509, -15.052], [-4.496, 3.342, -15.031], [-1.408, 0.397, -15.016], [-10.861, 3.719, -14.996], [-3.534, 5.317, -14.024], [-0.14, 4.681, -13.813], [-9.736, 1.785, -13.766], [-8.686, 4.636, -13.71], [-1.971, 2.877, -13.641], [-6.641, 3.014, -13.459], [-4.132, 0.17, -11.584], [0.012, 5.892, -11.541], [-6.361, 1.412, -11.471], [-2.024, 1.585, -11.428], [-8.404, 5.693, -11.367], [-10.396, 1.377, -11.364], [-4.185, 4.472, -9.521], [0.005, 4.465, -9.401], [-6.212, 2.891, -9.39], [-2.084, 3.024, -9.354], [-10.455, 2.968, -9.362], [-8.308, 4.321, -9.273], [-4.165, 5.871, -7.338], [-2.1, 1.485, -7.315], [-10.438, 1.468, -7.298], [-0.006, 5.919, -7.294], [-6.23, 1.457, -7.291], [-8.338, 5.919, -7.28], [-10.436, 2.952, -5.218], [-6.262, 2.952, -5.218], [-2.087, 2.952, -5.218], [0.0, 4.428, -5.218], [-8.349, 4.428, -5.218], [-4.174, 4.428, -5.218], [-8.349, 0.0, -3.131], [-4.174, 0.0, -3.131], [0.0, 0.0, -3.131], [-10.436, 1.476, -3.131], [-6.262, 1.476, -3.131], [-2.087, 1.476, -3.131], [-6.262, 2.952, -1.044], [-2.087, 2.952, -1.044], [-10.436, 2.952, -1.044], [-8.349, 4.428, -1.044], [-4.174, 4.428, -1.044], [0.0, 4.428, -1.044], [-4.174, 0.0, 1.044], [0.0, 0.0, 1.044], [-8.349, 0.0, 1.044], [-6.262, 1.476, 1.044], [-2.087, 1.476, 1.044], [-10.436, 1.476, 1.044], [-2.087, 2.952, 3.131], [-10.436, 2.952, 3.131], [-6.262, 2.952, 3.131], [-4.174, 4.428, 3.131], [0.0, 4.428, 3.131], [-8.349, 4.428, 3.131], [0.0, 0.0, 5.218], [-8.349, 0.0, 5.218], [-4.174, 0.0, 5.218], [-2.087, 1.476, 5.218], [-10.436, 1.476, 5.218], [-6.262, 1.476, 5.218], [-6.26, 2.977, 7.257], [-8.38, 4.399, 7.276], [-4.149, 4.409, 7.284], [-2.068, 2.937, 7.33], [-10.468, 2.929, 7.336], [-0.002, 4.446, 7.336], [-6.26, 1.371, 9.234], [-8.411, 5.91, 9.313], [-4.112, 5.898, 9.342], [-0.025, 0.018, 9.427], [-2.081, 1.521, 9.492], [-10.463, 1.506, 9.508], [-6.254, 2.889, 11.22], [-8.329, 4.388, 11.341], [-4.16, 4.339, 11.362], [-0.048, 4.457, 11.514], [-10.476, 3.023, 11.616], [-2.083, 2.849, 11.738], [-8.073, 5.836, 13.384], [-4.879, 5.506, 13.46], [-6.301, 1.768, 13.455], [-12.404, 5.67, 13.776], [-1.724, 1.571, 14.038], [-10.827, 2.278, 14.139], [-6.412, 3.47, 15.096], [-9.92, 0.296, 15.173], [-0.376, 3.191, 15.216], [-3.304, 0.403, 15.434], [-10.474, 3.93, 15.663], [-4.244, 4.028, 15.818], [-8.059, 4.909, 16.138], [-1.765, 4.823, 16.277], [-8.782, 2.618, 16.778], [-2.57, 2.644, 16.891], [-12.008, 5.418, 16.836], [-5.7, 5.575, 16.883], [-6.448, 1.946, 17.015], [-0.205, 1.828, 17.209], [-10.28, 0.926, 17.713], [-4.047, 0.971, 17.894], [-7.961, 0.346, 18.268], [-1.701, 0.317, 18.347], [-4.871, 3.238, 18.392], [-11.1, 3.167, 18.369], [-2.472, 3.902, 18.931], [-8.709, 3.911, 18.788], [-6.304, 4.888, 19.374], [-0.021, 4.834, 19.406], [-3.918, 5.498, 19.955], [-10.192, 5.474, 19.824], [-0.827, 2.556, 20.049], [-7.111, 2.586, 20.003], [-4.752, 1.909, 20.451], [-10.986, 1.865, 20.412], [-2.285, 0.945, 21.065], [-8.569, 0.943, 20.958], [-6.2, 0.283, 21.467], [-12.435, 0.271, 21.482], [-3.106, 3.224, 21.607], [-9.387, 3.234, 21.573], [-0.726, 3.884, 22.099], [-7.009, 3.893, 22.053], [-4.563, 4.845, 22.612], [-10.828, 4.822, 22.65], [-2.191, 5.509, 23.095], [-8.479, 5.536, 23.011], [-11.597, 2.508, 23.212], [-5.343, 2.548, 23.162], [-3.03, 1.908, 23.736], [-9.272, 1.876, 23.651], [-0.551, 0.929, 24.215], [-6.813, 0.957, 24.16]]}, "structure_relaxed_in_r2scan": {"lattice_angstrom": [[0.0, 5.904, 0.0], [-12.523, 0.0, 0.0], [5.111, -0.104, 42.805]], "species": ["Pt", "Pt", "Pt", "Pt", "Si", "Si", "Si", "Si", "Pt", "Pt", "Pt", "Pt", "Si", "Si", "Si", "Pt", "Pt", "Pt", "Pt", "P", "P", "In", "P", "In", "In", "In", "In", "P", "P", "In", "P", "P", "P", "In", "In", "In", "P", "In", "P", "P", "In", "P", "In", "In", "In", "In", "P", "P", "P", "In", "In", "In", "P", "P", "P", "In", "In", "In", "P", "P", "P", "In", "In", "In", "P", "P", "P", "In", "In", "In", "P", "P", "P", "In", "In", "In", "P", "P", "P", "In", "P", "P", "In", "In", "P", "P", "In", "In", "In", "P", "P", "In", "P", "P", "P", "In", "In", "In", "In", "P", "In", "P", "P", "Pt", "Pt", "Pt", "Pt", "Si", "Si", "Si", "Si", "Pt", "Pt", "Pt", "Pt", "Si", "Si", "Si", "Si", "Pt", "Pt", "Pt", "Pt", "Si", "Si", "Si", "Si", "Pt", "Pt", "Pt", "Pt", "Si", "Si", "Si", "Si", "Pt", "Pt", "Pt", "Pt", "Si", "Si", "Si", "Si", "Pt", "Pt", "Pt", "Pt", "Si", "Si", "Si", "Si"], "cartesian_positions_angstrom": [[-9.494, 0.324, -18.156], [-0.125, 3.342, -18.205], [-3.194, 0.332, -18.09], [-6.381, 3.312, -18.067], [-3.983, 3.924, -17.542], [-10.35, 4.03, -17.494], [-1.522, 4.897, -17.032], [-7.897, 4.904, -16.912], [-5.529, 5.617, -16.681], [-11.817, 5.782, -16.694], [-8.693, 2.7, -16.571], [-2.211, 2.626, -16.533], [-6.294, 1.959, -16.054], [-12.345, 2.075, -15.962], [-3.841, 1.06, -15.543], [-7.805, 0.451, -15.05], [-4.537, 3.3, -15.073], [-1.442, 0.35, -15.044], [-10.913, 3.676, -15.029], [-3.617, 5.3, -14.017], [-0.14, 4.681, -13.804], [-9.71, 1.769, -13.82], [-8.664, 4.628, -13.629], [-1.94, 2.867, -13.671], [-6.678, 2.97, -13.482], [-4.147, 0.19, -11.584], [0.027, 5.901, -11.547], [-6.368, 1.444, -11.44], [-2.028, 1.583, -11.45], [-8.417, 5.738, -11.337], [-10.402, 1.425, -11.394], [-4.177, 4.489, -9.516], [0.006, 4.477, -9.409], [-6.208, 2.922, -9.375], [-2.081, 3.028, -9.37], [-10.449, 2.987, -9.377], [-8.311, 4.348, -9.26], [-4.162, 5.88, -7.341], [-2.096, 1.495, -7.317], [-10.441, 1.483, -7.305], [-0.004, 5.924, -7.303], [-6.23, 1.467, -7.286], [-8.341, 5.934, -7.276], [-10.436, 2.952, -5.218], [-6.262, 2.952, -5.218], [-2.087, 2.952, -5.218], [0.0, 4.428, -5.218], [-8.349, 4.428, -5.218], [-4.174, 4.428, -5.218], [-8.349, 0.0, -3.131], [-4.174, 0.0, -3.131], [0.0, 0.0, -3.131], [-10.436, 1.476, -3.131], [-6.262, 1.476, -3.131], [-2.087, 1.476, -3.131], [-6.262, 2.952, -1.044], [-2.087, 2.952, -1.044], [-10.436, 2.952, -1.044], [-8.349, 4.428, -1.044], [-4.174, 4.428, -1.044], [0.0, 4.428, -1.044], [-4.174, 0.0, 1.044], [0.0, 0.0, 1.044], [-8.349, 0.0, 1.044], [-6.262, 1.476, 1.044], [-2.087, 1.476, 1.044], [-10.436, 1.476, 1.044], [-2.087, 2.952, 3.131], [-10.436, 2.952, 3.131], [-6.262, 2.952, 3.131], [-4.174, 4.428, 3.131], [0.0, 4.428, 3.131], [-8.349, 4.428, 3.131], [0.0, 0.0, 5.218], [-8.349, 0.0, 5.218], [-4.174, 0.0, 5.218], [-2.087, 1.476, 5.218], [-10.436, 1.476, 5.218], [-6.262, 1.476, 5.218], [-6.266, 2.983, 7.264], [-8.385, 4.411, 7.282], [-4.156, 4.418, 7.288], [-2.071, 2.941, 7.334], [-10.472, 2.934, 7.345], [-0.007, 4.452, 7.333], [-6.272, 1.39, 9.246], [-8.424, 5.932, 9.322], [-4.126, 5.911, 9.352], [-0.028, 0.015, 9.439], [-2.087, 1.525, 9.485], [-10.476, 1.522, 9.514], [-6.279, 2.921, 11.222], [-8.345, 4.417, 11.349], [-4.184, 4.359, 11.375], [-0.052, 4.464, 11.538], [-10.477, 3.033, 11.644], [-2.099, 2.862, 11.722], [-8.018, 5.758, 13.45], [-4.85, 5.59, 13.459], [-6.341, 1.785, 13.453], [-12.566, 5.658, 13.831], [-1.784, 1.646, 14.023], [-10.773, 2.232, 14.135], [-6.414, 3.437, 15.122], [-9.892, 0.251, 15.23], [-0.351, 3.174, 15.227], [-3.27, 0.386, 15.436], [-10.5, 3.892, 15.661], [-4.232, 3.999, 15.831], [-8.081, 4.842, 16.139], [-1.795, 4.751, 16.287], [-8.808, 2.601, 16.828], [-2.575, 2.582, 16.966], [-12.055, 5.42, 16.803], [-5.747, 5.546, 16.842], [-6.482, 1.905, 17.026], [-0.248, 1.803, 17.223], [-10.336, 0.899, 17.743], [-4.079, 0.937, 17.867], [-8.002, 0.284, 18.248], [-1.698, 0.258, 18.389], [-4.928, 3.222, 18.364], [-11.132, 3.164, 18.33], [-2.515, 3.87, 18.973], [-8.75, 3.881, 18.844], [-6.31, 4.905, 19.375], [-0.016, 4.834, 19.431], [-3.952, 5.509, 19.93], [-10.204, 5.487, 19.834], [-0.812, 2.546, 20.035], [-7.114, 2.571, 19.978], [-4.765, 1.916, 20.43], [-10.995, 1.876, 20.4], [-2.272, 0.911, 21.044], [-8.539, 0.914, 20.954], [-6.169, 0.282, 21.507], [-12.4, 0.274, 21.522], [-3.104, 3.22, 21.546], [-9.369, 3.232, 21.505], [-0.716, 3.864, 22.082], [-6.979, 3.872, 22.041], [-4.506, 4.854, 22.605], [-10.765, 4.834, 22.624], [-2.143, 5.487, 23.093], [-8.43, 5.517, 23.029], [-11.554, 2.532, 23.17], [-5.288, 2.576, 23.161], [-2.973, 1.911, 23.685], [-9.229, 1.894, 23.592], [-0.478, 0.922, 24.137], [-6.73, 0.948, 24.108]]}}, {"contact_face": "(010)", "contact_strains_percent": [3.4, -4.8], "area_angstrom2": 98.6, "formula": "In53P52Pt48Si43", "electron_barrier_eV": 0.41, "hole_barrier_eV": 0.93, "interface_energy_J_per_m2": 0.93, "rough_electron_barriers_at_the_semiconductors_upper_and_lower_faces_from_the_field_in_its_middle_eV": [0.5, 0.32], "k_mesh": [4, 2, 1], "largest_force_eV_per_angstrom": 0.08, "relaxation_settled": true, "thickest_mixed_layer_angstrom": 0.3, "contact_atoms": 91, "contact_atoms_over_3.6_angstrom_from_the_semiconductors": 60, "structure_from_the_learned_potential": {"lattice_angstrom": [[-8.349, 0.0, 0.0], [-4.174, -11.807, 0.0], [1.04, 3.096, 41.614]], "species": ["Pt", "Pt", "Si", "Si", "Pt", "Si", "Si", "Pt", "Pt", "Pt", "Si", "Si", "Pt", "Pt", "Si", "Pt", "P", "Pt", "Si", "Pt", "Pt", "In", "In", "P", "P", "In", "In", "P", "In", "P", "P", "P", "In", "In", "In", "In", "P", "P", "P", "P", "In", "In", "P", "P", "In", "In", "In", "In", "In", "In", "P", "P", "P", "P", "In", "In", "In", "In", "P", "P", "P", "P", "In", "In", "In", "In", "P", "P", "P", "P", "In", "In", "In", "In", "P", "P", "P", "P", "In", "In", "In", "In", "P", "P", "P", "P", "In", "In", "In", "In", "P", "P", "P", "P", "P", "In", "P", "In", "In", "P", "P", "In", "P", "In", "In", "P", "In", "In", "P", "P", "P", "In", "In", "In", "P", "P", "P", "In", "In", "P", "In", "In", "In", "P", "P", "Si", "Pt", "Pt", "Si", "Si", "Si", "Pt", "Pt", "Pt", "Pt", "Si", "Si", "Pt", "Si", "Si", "Si", "Pt", "Si", "Pt", "Pt", "Pt", "Si", "Pt", "Pt", "Pt", "Pt", "Si", "Si", "Si", "Si", "Si", "Si", "Pt", "Pt", "Pt", "Pt", "Pt", "Pt", "Si", "Si", "Si", "Si", "Si", "Si", "Pt", "Pt", "Pt", "Pt", "Pt", "Pt", "Si", "Si", "Si", "Si", "Si", "Si", "Pt", "Pt", "Pt", "Pt", "Pt", "Pt", "Si", "Si", "Si", "Si", "Si", "Si", "Pt", "Pt", "Pt"], "cartesian_positions_angstrom": [[-7.306, -6.073, -15.406], [-4.889, -7.704, -15.494], [-6.682, -11.778, -15.241], [-7.208, -0.714, -15.276], [-9.096, -11.612, -15.279], [-2.926, -4.723, -15.233], [-7.151, -8.548, -15.276], [-11.511, -9.98, -15.095], [-8.96, -3.841, -15.266], [-3.089, -2.334, -14.974], [-10.72, -7.606, -15.09], [-6.141, -4.129, -14.835], [-0.663, -0.109, -13.784], [-8.758, -7.821, -13.702], [-9.798, -9.872, -13.426], [-7.211, -2.361, -13.533], [-4.892, -1.62, -13.458], [-7.338, -10.257, -13.466], [-1.269, -2.41, -13.338], [-4.38, -4.104, -13.143], [-2.073, -5.789, -13.318], [-4.889, -9.083, -13.101], [-4.32, -6.56, -11.993], [-2.24, -3.847, -11.871], [-6.437, -4.034, -11.845], [-8.156, -5.985, -11.789], [-4.24, -0.219, -11.358], [-10.454, -10.446, -11.33], [-8.32, -0.2, -11.251], [-6.306, -10.462, -11.267], [-4.183, -7.287, -9.478], [-8.326, -7.24, -9.486], [-6.228, -3.074, -9.46], [-10.403, -8.721, -9.418], [-2.08, -3.037, -9.404], [-6.286, -8.761, -9.344], [-4.166, -1.587, -9.256], [-8.32, -1.616, -9.216], [-10.434, -10.278, -7.351], [-2.079, -4.468, -7.304], [-4.17, -5.917, -7.314], [-8.331, -5.909, -7.306], [-6.267, -10.313, -7.308], [-6.246, -4.454, -7.309], [-8.364, -11.781, -7.276], [-4.166, -11.772, -7.266], [-6.262, -2.952, -5.218], [-2.087, -2.952, -5.218], [-6.262, -8.855, -5.218], [-10.436, -8.855, -5.218], [-8.349, -7.38, -5.218], [-4.174, -7.38, -5.218], [-4.174, -1.476, -5.218], [-8.349, -1.476, -5.218], [-4.174, 0.0, -3.131], [0.0, 0.0, -3.131], [-4.174, -5.904, -3.131], [-8.349, -5.904, -3.131], [-6.262, -4.428, -3.131], [-2.087, -4.428, -3.131], [-6.262, -10.331, -3.131], [-10.436, -10.331, -3.131], [-6.262, -8.855, -1.044], [-10.436, -8.855, -1.044], [-2.087, -2.952, -1.044], [-6.262, -2.952, -1.044], [-4.174, -1.476, -1.044], [-8.349, -1.476, -1.044], [-4.174, -7.38, -1.044], [-8.349, -7.38, -1.044], [-4.174, -5.904, 1.044], [-8.349, -5.904, 1.044], [0.0, 0.0, 1.044], [-4.174, 0.0, 1.044], [-6.262, -10.331, 1.044], [-10.436, -10.331, 1.044], [-2.087, -4.428, 1.044], [-6.262, -4.428, 1.044], [-2.087, -2.952, 3.131], [-6.262, -2.952, 3.131], [-10.436, -8.855, 3.131], [-6.262, -8.855, 3.131], [-4.174, -7.38, 3.131], [-8.349, -7.38, 3.131], [-8.349, -1.476, 3.131], [-4.174, -1.476, 3.131], [0.0, 0.0, 5.218], [-4.174, 0.0, 5.218], [-8.349, -5.904, 5.218], [-4.174, -5.904, 5.218], [-2.087, -4.428, 5.218], [-6.262, -4.428, 5.218], [-10.436, -10.331, 5.218], [-6.262, -10.331, 5.218], [-8.342, -1.523, 7.265], [-6.273, -8.818, 7.272], [-4.178, -1.526, 7.29], [-10.453, -8.822, 7.29], [-6.269, -2.987, 7.327], [-8.361, -7.345, 7.332], [-4.187, -7.332, 7.329], [-2.079, -2.988, 7.334], [-6.27, -10.42, 9.238], [-4.226, -0.006, 9.332], [-8.333, -0.056, 9.33], [-10.459, -10.336, 9.339], [-4.204, -5.813, 9.41], [-8.314, -5.932, 9.478], [-6.295, -4.359, 9.504], [-2.062, -4.418, 9.498], [-4.16, -7.422, 11.36], [-6.138, -9.077, 11.393], [-10.429, -8.89, 11.443], [-2.1, -2.742, 11.437], [-8.24, -7.551, 11.488], [-4.262, -1.379, 11.491], [-8.359, -1.325, 11.539], [-6.303, -2.963, 11.718], [-4.984, -11.102, 13.07], [-10.794, -10.397, 13.532], [-8.48, -11.788, 13.644], [-8.07, -6.412, 13.784], [-4.392, -6.738, 13.788], [-6.14, -4.597, 13.779], [-2.239, -3.208, 13.988], [-5.645, -8.549, 15.381], [-6.493, -10.917, 15.418], [-3.761, -4.524, 15.364], [-1.846, -1.475, 15.394], [-9.588, -4.64, 15.441], [-10.346, -9.257, 15.418], [-10.509, -6.864, 15.55], [-8.031, -0.46, 15.423], [-8.067, -8.413, 15.609], [-6.32, -3.18, 15.649], [-5.6, -0.961, 15.692], [-4.116, -6.069, 17.096], [-3.826, -8.481, 17.199], [-4.766, -10.735, 17.183], [-8.094, -2.193, 17.044], [-4.637, -3.0, 17.256], [-10.577, -10.903, 17.158], [-8.22, -10.172, 17.18], [-2.136, -3.052, 17.237], [-3.753, -0.705, 17.38], [-8.003, -4.6, 17.388], [-8.816, -6.863, 17.338], [-6.324, -7.037, 17.304], [-7.948, -8.601, 18.994], [-3.735, -4.608, 18.994], [-7.899, -0.696, 18.91], [-1.865, -1.512, 19.039], [-10.299, -9.408, 19.003], [-6.103, -5.449, 19.022], [-5.387, -0.846, 19.137], [-5.412, -8.68, 19.066], [-9.617, -4.781, 19.142], [-6.303, -10.973, 19.177], [-10.531, -7.056, 19.165], [-6.306, -3.112, 19.232], [-2.18, -3.067, 20.806], [-10.574, -10.967, 20.76], [-6.399, -7.014, 20.788], [-8.214, -10.115, 20.826], [-4.041, -6.168, 20.815], [-8.159, -2.212, 20.799], [-4.702, -10.793, 20.972], [-8.894, -6.872, 20.953], [-4.649, -2.906, 20.956], [-3.759, -0.637, 21.058], [-3.812, -8.517, 21.004], [-7.991, -4.586, 21.033], [-7.927, -8.582, 22.603], [-3.72, -4.634, 22.616], [-7.88, -0.71, 22.602], [-1.87, -1.544, 22.674], [-10.274, -9.441, 22.616], [-6.112, -5.494, 22.66], [-5.369, -0.822, 22.854], [-5.418, -8.737, 22.806], [-9.602, -4.809, 22.8], [-6.308, -10.995, 22.888], [-10.518, -7.1, 22.875], [-6.265, -3.122, 22.822], [-2.149, -3.083, 24.468], [-10.582, -10.938, 24.4], [-6.399, -7.046, 24.454], [-8.245, -10.082, 24.509], [-4.004, -6.202, 24.447], [-8.076, -2.226, 24.508], [-4.702, -10.849, 24.675], [-8.877, -6.869, 24.623], [-4.601, -2.884, 24.548], [-3.737, -0.615, 24.763], [-3.836, -8.538, 24.764], [-7.987, -4.622, 24.656]]}, "structure_relaxed_in_r2scan": {"lattice_angstrom": [[-8.349, 0.0, 0.0], [-4.174, -11.807, 0.0], [1.062, 3.12, 41.627]], "species": ["Pt", "Pt", "Si", "Si", "Pt", "Si", "Si", "Pt", "Pt", "Pt", "Si", "Si", "Pt", "Pt", "Si", "Pt", "P", "Pt", "Si", "Pt", "Pt", "In", "In", "P", "P", "In", "In", "P", "In", "P", "P", "P", "In", "In", "In", "In", "P", "P", "P", "P", "In", "In", "P", "P", "In", "In", "In", "In", "In", "In", "P", "P", "P", "P", "In", "In", "In", "In", "P", "P", "P", "P", "In", "In", "In", "In", "P", "P", "P", "P", "In", "In", "In", "In", "P", "P", "P", "P", "In", "In", "In", "In", "P", "P", "P", "P", "In", "In", "In", "In", "P", "P", "P", "P", "P", "In", "P", "In", "In", "P", "P", "In", "P", "In", "In", "P", "In", "In", "P", "P", "P", "In", "In", "In", "P", "P", "P", "In", "In", "P", "In", "In", "In", "P", "P", "Si", "Pt", "Pt", "Si", "Si", "Si", "Pt", "Pt", "Pt", "Pt", "Si", "Si", "Pt", "Si", "Si", "Si", "Pt", "Si", "Pt", "Pt", "Pt", "Si", "Pt", "Pt", "Pt", "Pt", "Si", "Si", "Si", "Si", "Si", "Si", "Pt", "Pt", "Pt", "Pt", "Pt", "Pt", "Si", "Si", "Si", "Si", "Si", "Si", "Pt", "Pt", "Pt", "Pt", "Pt", "Pt", "Si", "Si", "Si", "Si", "Si", "Si", "Pt", "Pt", "Pt", "Pt", "Pt", "Pt", "Si", "Si", "Si", "Si", "Si", "Si", "Pt", "Pt", "Pt"], "cartesian_positions_angstrom": [[-7.367, -6.074, -15.423], [-4.893, -7.737, -15.498], [-6.715, -11.793, -15.252], [-7.294, -0.713, -15.288], [-9.127, -11.655, -15.246], [-2.988, -4.7, -15.237], [-7.165, -8.533, -15.244], [-11.502, -10.033, -15.103], [-9.037, -3.83, -15.286], [-3.276, -2.301, -15.075], [-10.748, -7.575, -15.083], [-6.196, -4.16, -14.787], [-0.735, -0.076, -13.764], [-8.805, -7.826, -13.682], [-9.806, -9.884, -13.407], [-7.295, -2.352, -13.579], [-4.978, -1.657, -13.422], [-7.365, -10.261, -13.473], [-1.384, -2.351, -13.415], [-4.404, -4.138, -13.158], [-2.058, -5.743, -13.326], [-4.856, -9.08, -13.097], [-4.235, -6.583, -11.987], [-2.274, -3.796, -11.902], [-6.459, -3.984, -11.852], [-8.163, -5.961, -11.794], [-4.182, -0.255, -11.382], [-10.394, -10.481, -11.31], [-8.218, -0.279, -11.278], [-6.225, -10.504, -11.316], [-4.16, -7.284, -9.478], [-8.304, -7.241, -9.502], [-6.204, -3.079, -9.449], [-10.38, -8.725, -9.419], [-2.052, -3.046, -9.418], [-6.261, -8.772, -9.39], [-4.136, -1.587, -9.257], [-8.297, -1.623, -9.202], [-10.422, -10.277, -7.351], [-2.063, -4.467, -7.306], [-4.153, -5.918, -7.31], [-8.315, -5.917, -7.311], [-6.256, -10.302, -7.324], [-6.231, -4.457, -7.3], [-8.346, -11.777, -7.282], [-4.159, -11.764, -7.27], [-6.262, -2.952, -5.218], [-2.087, -2.952, -5.218], [-6.262, -8.855, -5.218], [-10.436, -8.855, -5.218], [-8.349, -7.38, -5.218], [-4.174, -7.38, -5.218], [-4.174, -1.476, -5.218], [-8.349, -1.476, -5.218], [-4.174, 0.0, -3.131], [0.0, 0.0, -3.131], [-4.174, -5.904, -3.131], [-8.349, -5.904, -3.131], [-6.262, -4.428, -3.131], [-2.087, -4.428, -3.131], [-6.262, -10.331, -3.131], [-10.436, -10.331, -3.131], [-6.262, -8.855, -1.044], [-10.436, -8.855, -1.044], [-2.087, -2.952, -1.044], [-6.262, -2.952, -1.044], [-4.174, -1.476, -1.044], [-8.349, -1.476, -1.044], [-4.174, -7.38, -1.044], [-8.349, -7.38, -1.044], [-4.174, -5.904, 1.044], [-8.349, -5.904, 1.044], [0.0, 0.0, 1.044], [-4.174, 0.0, 1.044], [-6.262, -10.331, 1.044], [-10.436, -10.331, 1.044], [-2.087, -4.428, 1.044], [-6.262, -4.428, 1.044], [-2.087, -2.952, 3.131], [-6.262, -2.952, 3.131], [-10.436, -8.855, 3.131], [-6.262, -8.855, 3.131], [-4.174, -7.38, 3.131], [-8.349, -7.38, 3.131], [-8.349, -1.476, 3.131], [-4.174, -1.476, 3.131], [0.0, 0.0, 5.218], [-4.174, 0.0, 5.218], [-8.349, -5.904, 5.218], [-4.174, -5.904, 5.218], [-2.087, -4.428, 5.218], [-6.262, -4.428, 5.218], [-10.436, -10.331, 5.218], [-6.262, -10.331, 5.218], [-8.322, -1.494, 7.284], [-6.254, -8.817, 7.276], [-4.158, -1.508, 7.293], [-10.438, -8.821, 7.296], [-6.25, -2.966, 7.32], [-8.344, -7.344, 7.329], [-4.171, -7.326, 7.329], [-2.055, -2.968, 7.33], [-6.232, -10.401, 9.247], [-4.191, 0.018, 9.338], [-8.297, -0.045, 9.378], [-10.424, -10.311, 9.356], [-4.174, -5.778, 9.394], [-8.265, -5.911, 9.465], [-6.263, -4.327, 9.492], [-2.021, -4.406, 9.475], [-4.076, -7.379, 11.344], [-6.032, -9.068, 11.4], [-10.311, -8.786, 11.416], [-2.046, -2.736, 11.41], [-8.12, -7.484, 11.497], [-4.198, -1.361, 11.499], [-8.307, -1.33, 11.598], [-6.223, -2.944, 11.711], [-4.873, -11.066, 13.113], [-10.684, -10.297, 13.441], [-8.43, -11.764, 13.655], [-7.877, -6.42, 13.846], [-4.347, -6.861, 13.796], [-5.968, -4.569, 13.78], [-2.222, -3.284, 13.97], [-5.646, -8.598, 15.376], [-6.456, -10.969, 15.441], [-3.824, -4.564, 15.328], [-1.903, -1.54, 15.343], [-9.612, -4.725, 15.459], [-10.307, -9.293, 15.4], [-10.563, -6.925, 15.658], [-8.097, -0.584, 15.562], [-8.051, -8.442, 15.62], [-6.407, -3.187, 15.646], [-5.682, -0.973, 15.623], [-4.138, -6.12, 17.082], [-3.826, -8.552, 17.3], [-4.755, -10.765, 17.188], [-8.153, -2.307, 17.139], [-4.714, -3.024, 17.232], [-10.563, -10.927, 17.157], [-8.193, -10.217, 17.167], [-2.23, -3.106, 17.219], [-3.819, -0.753, 17.402], [-8.054, -4.663, 17.452], [-8.814, -6.927, 17.36], [-6.308, -7.08, 17.302], [-7.951, -8.663, 19.0], [-3.804, -4.654, 18.983], [-7.953, -0.721, 18.948], [-1.947, -1.55, 19.008], [-10.336, -9.408, 18.993], [-6.17, -5.47, 19.012], [-5.444, -0.844, 19.154], [-5.446, -8.684, 19.102], [-9.693, -4.787, 19.156], [-6.28, -11.004, 19.169], [-10.542, -7.066, 19.212], [-6.341, -3.112, 19.213], [-2.231, -3.075, 20.799], [-10.592, -10.946, 20.777], [-6.428, -7.007, 20.819], [-8.206, -10.128, 20.855], [-4.053, -6.182, 20.829], [-8.201, -2.237, 20.816], [-4.715, -10.813, 20.972], [-8.9, -6.9, 20.966], [-4.689, -2.932, 20.943], [-3.824, -0.648, 21.078], [-3.868, -8.532, 21.058], [-8.054, -4.601, 21.037], [-7.963, -8.599, 22.646], [-3.753, -4.664, 22.631], [-7.938, -0.721, 22.609], [-1.938, -1.54, 22.66], [-10.326, -9.434, 22.637], [-6.171, -5.477, 22.674], [-5.44, -0.822, 22.86], [-5.481, -8.718, 22.84], [-9.638, -4.788, 22.831], [-6.331, -10.988, 22.873], [-10.496, -7.094, 22.882], [-6.295, -3.112, 22.785], [-2.187, -3.056, 24.467], [-10.606, -10.923, 24.403], [-6.44, -7.003, 24.487], [-8.256, -10.11, 24.56], [-4.024, -6.202, 24.476], [-8.097, -2.215, 24.535], [-4.726, -10.858, 24.686], [-8.892, -6.836, 24.665], [-4.646, -2.928, 24.547], [-3.82, -0.657, 24.756], [-3.878, -8.54, 24.725], [-8.017, -4.593, 24.659]]}}, {"contact_face": "(010)", "contact_strains_percent": [5.3, 5.2], "area_angstrom2": 73.9, "formula": "In36P35Pt37Si33", "electron_barrier_eV": 0.38, "hole_barrier_eV": 0.95, "interface_energy_J_per_m2": 0.85, "rough_electron_barriers_at_the_semiconductors_upper_and_lower_faces_from_the_field_in_its_middle_eV": [0.45, 0.32], "k_mesh": [4, 2, 1], "largest_force_eV_per_angstrom": 0.273, "relaxation_settled": true, "thickest_mixed_layer_angstrom": 0.0, "contact_atoms": 70, "contact_atoms_over_3.6_angstrom_from_the_semiconductors": 50, "structure_from_the_learned_potential": {"lattice_angstrom": [[0.0, 5.904, 0.0], [-12.523, 0.0, 0.0], [5.28, 2.671, 40.092]], "species": ["Pt", "Pt", "Pt", "Pt", "Si", "Si", "Si", "Si", "Pt", "Pt", "Pt", "Pt", "Si", "Si", "Pt", "In", "In", "P", "P", "P", "In", "P", "In", "In", "P", "In", "P", "In", "P", "P", "P", "In", "In", "In", "In", "In", "P", "P", "P", "In", "In", "In", "P", "P", "P", "In", "In", "In", "P", "P", "P", "In", "In", "In", "P", "P", "P", "In", "In", "In", "P", "P", "P", "In", "In", "In", "P", "P", "P", "In", "P", "In", "P", "In", "P", "In", "P", "P", "P", "In", "In", "In", "P", "In", "In", "P", "Si", "Si", "Si", "Pt", "Pt", "Pt", "Pt", "Si", "Pt", "Si", "Si", "Pt", "Si", "Pt", "Pt", "Si", "Si", "Pt", "Pt", "Pt", "Pt", "Si", "Si", "Pt", "Pt", "Si", "Si", "Si", "Si", "Pt", "Pt", "Si", "Si", "Pt", "Pt", "Pt", "Pt", "Si", "Si", "Pt", "Pt", "Si", "Si", "Si", "Si", "Pt", "Pt", "Si", "Si", "Pt", "Pt", "Pt", "Pt", "Si", "Si"], "cartesian_positions_angstrom": [[-4.086, 4.431, -15.15], [-11.046, 1.501, -15.146], [-10.458, 4.342, -15.094], [-4.694, 1.502, -15.067], [-2.532, 0.395, -14.97], [-6.4, 3.387, -15.013], [-8.878, 0.332, -14.947], [-0.167, 3.446, -14.942], [-8.131, 4.354, -13.647], [-7.34, 1.489, -13.584], [-1.014, 1.616, -13.586], [-1.727, 4.534, -13.554], [-9.593, 2.47, -13.403], [-3.241, 2.7, -13.235], [-5.413, 3.412, -12.805], [0.015, 5.671, -11.806], [-4.33, 5.544, -11.558], [-2.341, 1.401, -11.54], [-10.459, 1.458, -11.516], [-6.099, 1.565, -11.487], [-8.34, 5.837, -11.458], [0.003, 4.461, -9.504], [-2.086, 2.959, -9.441], [-10.454, 2.958, -9.432], [-8.343, 4.421, -9.355], [-6.253, 2.956, -9.333], [-4.162, 4.409, -9.272], [0.006, 5.884, -7.34], [-2.048, 1.493, -7.332], [-10.446, 1.488, -7.331], [-6.264, 1.45, -7.276], [-8.364, 5.915, -7.283], [-4.141, 0.037, -7.264], [-10.436, 2.952, -5.218], [-6.262, 2.952, -5.218], [-2.087, 2.952, -5.218], [0.0, 4.428, -5.218], [-8.349, 4.428, -5.218], [-4.174, 4.428, -5.218], [-8.349, 0.0, -3.131], [-4.174, 0.0, -3.131], [0.0, 0.0, -3.131], [-10.436, 1.476, -3.131], [-6.262, 1.476, -3.131], [-2.087, 1.476, -3.131], [-6.262, 2.952, -1.044], [-2.087, 2.952, -1.044], [-10.436, 2.952, -1.044], [-8.349, 4.428, -1.044], [-4.174, 4.428, -1.044], [0.0, 4.428, -1.044], [-4.174, 0.0, 1.044], [0.0, 0.0, 1.044], [-8.349, 0.0, 1.044], [-6.262, 1.476, 1.044], [-2.087, 1.476, 1.044], [-10.436, 1.476, 1.044], [-2.087, 2.952, 3.131], [-10.436, 2.952, 3.131], [-6.262, 2.952, 3.131], [-4.174, 4.428, 3.131], [0.0, 4.428, 3.131], [-8.349, 4.428, 3.131], [0.0, 0.0, 5.218], [-8.349, 0.0, 5.218], [-4.174, 0.0, 5.218], [-2.087, 1.476, 5.218], [-10.436, 1.476, 5.218], [-6.262, 1.476, 5.218], [-6.31, 2.984, 7.249], [-8.394, 4.433, 7.278], [-2.065, 2.996, 7.291], [-4.19, 4.442, 7.298], [-10.434, 2.897, 7.351], [-12.49, 4.443, 7.398], [-4.222, 0.174, 9.284], [-1.998, 1.435, 9.327], [-6.356, 1.607, 9.364], [-10.334, 1.37, 9.456], [-8.216, 5.743, 9.5], [-12.438, 5.794, 9.618], [-6.895, 3.6, 11.004], [-4.474, 4.445, 11.201], [-2.624, 2.631, 11.437], [-10.51, 2.589, 11.706], [-12.29, 4.517, 11.97], [-4.092, 5.278, 13.263], [-6.865, 2.318, 13.328], [-10.658, 5.346, 13.415], [-1.761, 4.325, 13.382], [-8.398, 4.254, 13.441], [-9.083, 1.315, 13.566], [-2.769, 1.27, 13.672], [-3.413, 3.236, 14.822], [-5.281, 1.299, 14.835], [-7.453, 0.109, 14.874], [-1.053, 0.232, 14.883], [-5.738, 4.244, 14.882], [-9.801, 3.123, 15.028], [-11.373, 1.162, 15.13], [-12.003, 4.196, 15.241], [-0.361, 2.301, 16.621], [-6.553, 2.313, 16.607], [-8.239, 4.13, 16.685], [-2.018, 4.135, 16.662], [-8.844, 1.189, 16.647], [-2.647, 1.172, 16.617], [-10.529, 5.302, 16.746], [-4.321, 5.278, 16.606], [-11.379, 1.334, 18.318], [-5.098, 1.311, 18.318], [-9.699, 3.112, 18.356], [-3.447, 3.105, 18.308], [-7.424, 0.19, 18.333], [-1.208, 0.173, 18.317], [-12.026, 4.279, 18.379], [-5.768, 4.269, 18.301], [-0.312, 2.295, 20.026], [-6.56, 2.306, 20.018], [-8.223, 4.112, 20.023], [-1.981, 4.097, 20.006], [-8.898, 1.155, 20.041], [-2.642, 1.147, 20.034], [-10.57, 5.262, 20.056], [-4.314, 5.234, 20.019], [-11.377, 1.341, 21.722], [-5.094, 1.325, 21.691], [-9.664, 3.135, 21.742], [-3.393, 3.129, 21.752], [-7.403, 0.156, 21.702], [-1.164, 0.153, 21.706], [-12.041, 4.268, 21.738], [-5.769, 4.249, 21.733], [-0.296, 2.339, 23.462], [-6.572, 2.281, 23.435], [-8.285, 4.115, 23.506], [-2.008, 4.106, 23.537], [-8.868, 1.168, 23.323], [-2.607, 1.169, 23.361], [-10.552, 5.27, 23.4], [-4.297, 5.273, 23.377]]}, "structure_relaxed_in_r2scan": {"lattice_angstrom": [[0.0, 5.904, 0.0], [-12.523, 0.0, 0.0], [5.251, 2.644, 40.074]], "species": ["Pt", "Pt", "Pt", "Pt", "Si", "Si", "Si", "Si", "Pt", "Pt", "Pt", "Pt", "Si", "Si", "Pt", "In", "In", "P", "P", "P", "In", "P", "In", "In", "P", "In", "P", "In", "P", "P", "P", "In", "In", "In", "In", "In", "P", "P", "P", "In", "In", "In", "P", "P", "P", "In", "In", "In", "P", "P", "P", "In", "In", "In", "P", "P", "P", "In", "In", "In", "P", "P", "P", "In", "In", "In", "P", "P", "P", "In", "P", "In", "P", "In", "P", "In", "P", "P", "P", "In", "In", "In", "P", "In", "In", "P", "Si", "Si", "Si", "Pt", "Pt", "Pt", "Pt", "Si", "Pt", "Si", "Si", "Pt", "Si", "Pt", "Pt", "Si", "Si", "Pt", "Pt", "Pt", "Pt", "Si", "Si", "Pt", "Pt", "Si", "Si", "Si", "Si", "Pt", "Pt", "Si", "Si", "Pt", "Pt", "Pt", "Pt", "Si", "Si", "Pt", "Pt", "Si", "Si", "Si", "Si", "Pt", "Pt", "Si", "Si", "Pt", "Pt", "Pt", "Pt", "Si", "Si"], "cartesian_positions_angstrom": [[-4.061, 4.457, -15.061], [-11.002, 1.481, -15.211], [-10.566, 4.351, -14.926], [-4.632, 1.532, -15.081], [-2.504, 0.394, -14.992], [-6.402, 3.393, -15.012], [-8.854, 0.336, -14.972], [-0.193, 3.396, -15.018], [-8.126, 4.389, -13.659], [-7.435, 1.546, -13.561], [-1.028, 1.606, -13.556], [-1.633, 4.51, -13.568], [-9.635, 2.524, -13.395], [-3.269, 2.767, -13.175], [-5.439, 3.408, -12.829], [0.147, 5.581, -11.868], [-4.408, 5.545, -11.546], [-2.378, 1.378, -11.573], [-10.484, 1.482, -11.534], [-6.103, 1.594, -11.467], [-8.343, 5.858, -11.458], [-0.02, 4.465, -9.52], [-2.093, 2.947, -9.468], [-10.475, 2.961, -9.426], [-8.356, 4.42, -9.365], [-6.268, 2.95, -9.311], [-4.172, 4.396, -9.265], [-0.008, 5.884, -7.344], [-2.059, 1.498, -7.341], [-10.458, 1.486, -7.331], [-6.27, 1.442, -7.266], [-8.373, 5.912, -7.289], [-4.141, 0.029, -7.27], [-10.436, 2.952, -5.218], [-6.262, 2.952, -5.218], [-2.087, 2.952, -5.218], [0.0, 4.428, -5.218], [-8.349, 4.428, -5.218], [-4.174, 4.428, -5.218], [-8.349, 0.0, -3.131], [-4.174, 0.0, -3.131], [0.0, 0.0, -3.131], [-10.436, 1.476, -3.131], [-6.262, 1.476, -3.131], [-2.087, 1.476, -3.131], [-6.262, 2.952, -1.044], [-2.087, 2.952, -1.044], [-10.436, 2.952, -1.044], [-8.349, 4.428, -1.044], [-4.174, 4.428, -1.044], [0.0, 4.428, -1.044], [-4.174, 0.0, 1.044], [0.0, 0.0, 1.044], [-8.349, 0.0, 1.044], [-6.262, 1.476, 1.044], [-2.087, 1.476, 1.044], [-10.436, 1.476, 1.044], [-2.087, 2.952, 3.131], [-10.436, 2.952, 3.131], [-6.262, 2.952, 3.131], [-4.174, 4.428, 3.131], [0.0, 4.428, 3.131], [-8.349, 4.428, 3.131], [0.0, 0.0, 5.218], [-8.349, 0.0, 5.218], [-4.174, 0.0, 5.218], [-2.087, 1.476, 5.218], [-10.436, 1.476, 5.218], [-6.262, 1.476, 5.218], [-6.308, 2.978, 7.25], [-8.39, 4.429, 7.273], [-2.066, 2.984, 7.3], [-4.185, 4.437, 7.303], [-10.428, 2.891, 7.356], [-12.491, 4.431, 7.391], [-4.212, 0.168, 9.294], [-1.991, 1.434, 9.356], [-6.355, 1.566, 9.343], [-10.325, 1.351, 9.463], [-8.212, 5.695, 9.521], [-12.432, 5.784, 9.609], [-6.872, 3.552, 10.96], [-4.472, 4.44, 11.212], [-2.598, 2.67, 11.444], [-10.579, 2.536, 11.716], [-12.267, 4.519, 11.987], [-4.094, 5.318, 13.251], [-6.879, 2.404, 13.309], [-10.638, 5.36, 13.388], [-1.767, 4.336, 13.413], [-8.41, 4.292, 13.522], [-9.096, 1.345, 13.577], [-2.76, 1.292, 13.668], [-3.402, 3.247, 14.828], [-5.286, 1.395, 14.781], [-7.417, 0.17, 14.841], [-1.078, 0.234, 14.894], [-5.687, 4.318, 14.904], [-9.788, 3.119, 15.066], [-11.42, 1.17, 15.109], [-11.936, 4.213, 15.221], [-0.36, 2.316, 16.622], [-6.525, 2.324, 16.623], [-8.253, 4.138, 16.732], [-1.973, 4.183, 16.623], [-8.832, 1.203, 16.618], [-2.701, 1.24, 16.601], [-10.531, 5.357, 16.743], [-4.269, 5.326, 16.592], [-11.41, 1.362, 18.376], [-5.114, 1.36, 18.401], [-9.722, 3.119, 18.353], [-3.426, 3.134, 18.268], [-7.432, 0.206, 18.318], [-1.238, 0.197, 18.297], [-12.028, 4.313, 18.347], [-5.739, 4.308, 18.209], [-0.348, 2.354, 20.035], [-6.588, 2.37, 20.027], [-8.242, 4.128, 19.996], [-2.021, 4.116, 20.0], [-8.882, 1.151, 20.037], [-2.624, 1.152, 20.057], [-10.603, 5.302, 20.036], [-4.35, 5.253, 19.999], [-11.406, 1.392, 21.683], [-5.12, 1.35, 21.655], [-9.668, 3.162, 21.725], [-3.404, 3.145, 21.761], [-7.424, 0.151, 21.681], [-1.171, 0.162, 21.724], [-12.013, 4.32, 21.738], [-5.759, 4.285, 21.746], [-0.292, 2.323, 23.481], [-6.571, 2.228, 23.432], [-8.272, 4.086, 23.515], [-1.993, 4.126, 23.511], [-8.896, 1.163, 23.31], [-2.621, 1.199, 23.376], [-10.543, 5.279, 23.399], [-4.309, 5.352, 23.378]]}}], "notes_on_the_results": {"notes": ["at electron barriers under 0.09 eV the Fermi level is inside r²SCAN's own conduction band, whose electrons may hold the barrier up", "the search could add or remove atoms at the chemical potentials given, as if from a reservoir, and the interface energy includes what that gained; had the two crystals been their only source, with pure elements left over, the same cells would give 1.12 J/m², or less if those elements reacted in turn"]}, "run_times": ["structure search with the learned potential PET-MAD, 4 runs (141 to 199 atoms): 922 to 1,286 s each on 16 vCPUs (AMD EPYC).", "r²SCAN relaxation in our DFT code, 4 runs (141 to 199 atoms): 172 to 601 s each on 16 vCPUs (AMD EPYC, Intel Xeon).", "r²SCAN single point in our DFT code (199 atoms): 309 s on 60 vCPUs (AMD EPYC).", "r²SCAN single point in our DFT code, 2 runs (141 to 151 atoms): 84 to 123 s each on 16 vCPUs (AMD EPYC, Intel Xeon).", "r²SCAN single point in our DFT code (196 atoms): 135 s on 60 vCPUs (AMD EPYC)."]}